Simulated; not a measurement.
{"material": "amorphous Zr₀.₉Si₀.₁O₂ on GaP", "family": "amorphous insulators on silicon, germanium and other cubic channels", "design": {"channel": "GaP", "host": "Zr", "guest": "Si", "share": 0.1, "nitrogen": 0}, "what": "one cell of amorphous Zr₀.₉Si₀.₁O₂", "formula": "Zr30O66Si3", "method": "Quenched from the melt with the learned potential PET-MAD, which also gave the vibrations, and relaxed with its cell in r²SCAN (our DFT code). The gap with vibrations is from one snapshot, so its difference from the gap at rest is noisy. A gap is at Γ. It passes over one filled level for every 20 anions, and up to as many empty ones that are spread over fewer than ten atoms. The optical permittivity is from r²SCAN in VASP.", "check_against_measurements": {"summary": "This method failed its check, against internal photoemission from one group on 12 channels and photoemission from seven groups on silicon. Between channels, a change in the insulator's conduction edge over the channel's valence edge was 0.68 eV off (root mean square), where 0.5 was allowed and predicting no change gives 0.70. A change of insulator was 0.69 eV off for electrons, against 0.64, and 0.87 for holes, against 0.92. Without silica, both were about twice as far off as predicting no change. Against internal photoemission, the conduction edges of insulators other than silica lay 0.5 eV too low on silicon, on average, and 0.5 eV too high on germanium. Barriers for holes were 0.7 eV too high on average, and Al₂O₃'s and HfO₂'s on silicon 0.9 to 2.3 eV too high. Nine of the alloy channels weren't compared, SiGe among them. The channel's gap, which the barrier for electrons subtracts, is unchecked, as are the density, the permittivity and the bonds.", "properties": {}}, "caveats": ["By our own rule, a cell is partly crystallised if its cations' strongest Bragg peak is over half a perfect crystal's. Glassy ones have 0.15 to 0.4 of it, and some lie between.", "The hybrid's gaps of these glasses can miss those of real films by about 2 eV either way. Silica's is 9.9 eV against a measured 8.9 (Afanas'ev and Stesmans, 2000)."], "quench_ps": 14.1, "partly_crystallised": false, "density_g_cm3": 5.121, "optical_permittivity_zz": 4.469, "gap_ev": {"r2scan": 4.312, "hse06": 5.397, "dielectric_dependent_pbe0": 5.915, "dielectric_dependent_pbe0_with_vibrations": 5.496}, "cations": {"Si": {"anions_around": 4.0, "median_bond_angstrom": 1.628}, "Zr": {"anions_around": 6.567, "median_bond_angstrom": 2.127}}, "largest_force_left_ev_angstrom": 0.024, "structure_from_learned_potential": {"lattice_angstrom": [[10.824, 0.0, 0.0], [0.0, 10.824, 0.0], [0.0, 0.0, 10.824]], "sites_fractional": [["O", 0.3412, 0.9163, 0.0536], ["O", 0.1776, 0.5733, 0.8032], ["O", 0.027, 0.4434, 0.3373], ["Si", 0.822, 0.4144, 0.1559], ["Zr", 0.9412, 0.2861, 0.3968], ["O", 0.8866, 0.5466, 0.146], ["Zr", 0.1362, 0.9242, 0.4739], ["Zr", 0.6558, 0.2105, 0.6835], ["O", 0.7214, 0.3945, 0.7176], ["O", 0.6014, 0.3466, 0.4987], ["Zr", 0.7369, 0.1563, 0.001], ["O", 0.7466, 0.3769, 0.0303], ["O", 0.4793, 0.4569, 0.788], ["Zr", 0.1152, 0.3992, 0.8253], ["O", 0.8606, 0.4656, 0.5172], ["O", 0.8262, 0.6659, 0.3696], ["O", 0.3581, 0.5117, 0.4543], ["Zr", 0.9544, 0.0859, 0.7416], ["O", 0.4068, 0.1588, 0.0292], ["O", 0.8809, 0.0511, 0.0555], ["Zr", 0.5491, 0.7115, 0.6901], ["Zr", 0.0055, 0.6298, 0.4081], ["O", 0.9628, 0.9818, 0.3917], ["O", 0.0823, 0.0482, 0.6062], ["O", 0.1062, 0.8757, 0.07], ["O", 0.7381, 0.7397, 0.619], ["O", 0.0641, 0.1788, 0.2942], ["O", 0.4974, 0.3804, 0.2462], ["Zr", 0.2255, 0.1806, 0.6298], ["O", 0.3677, 0.6322, 0.6779], ["Zr", 0.1062, 0.2787, 0.1373], ["O", 0.1018, 0.6793, 0.2553], ["Zr", 0.188, 0.6966, 0.6532], ["O", 0.3577, 0.6396, 0.2461], ["Si", 0.7547, 0.8598, 0.7026], ["Zr", 0.621, 0.8211, 0.9438], ["Zr", 0.2114, 0.9646, 0.9134], ["O", 0.5069, 0.5311, 0.013], ["O", 0.7593, 0.7458, 0.0432], ["Zr", 0.9214, 0.8505, 0.9924], ["O", 0.0724, 0.222, 0.7731], ["O", 0.3075, 0.3981, 0.9649], ["Zr", 0.4921, 0.0303, 0.1282], ["Zr", 0.427, 0.6876, 0.4171], ["Zr", 0.0222, 0.0058, 0.2011], ["Zr", 0.2672, 0.7998, 0.1827], ["O", 0.6179, 0.0137, 0.9734], ["O", 0.2715, 0.3474, 0.7244], ["O", 0.7415, 0.4092, 0.2871], ["O", 0.7864, 0.1435, 0.8103], ["O", 0.4601, 0.7431, 0.8714], ["O", 0.5964, 0.2623, 0.8813], ["O", 0.6643, 0.6374, 0.8322], ["O", 0.9954, 0.688, 0.951], ["O", 0.9147, 0.2978, 0.1747], ["O", 0.5052, 0.8179, 0.534], ["Zr", 0.6985, 0.5382, 0.4295], ["Zr", 0.786, 0.0112, 0.4459], ["O", 0.8575, 0.2441, 0.5994], ["O", 0.9563, 0.4424, 0.7428], ["Zr", 0.5981, 0.2512, 0.3251], ["O", 0.0919, 0.2844, 0.5149], ["O", 0.0254, 0.972, 0.8637], ["O", 0.5598, 0.5748, 0.5511], ["O", 0.038, 0.7722, 0.538], ["O", 0.6397, 0.1659, 0.1579], ["O", 0.1339, 0.1194, 0.0633], ["O", 0.2361, 0.385, 0.2261], ["O", 0.3019, 0.0303, 0.524], ["O", 0.2152, 0.8334, 0.7808], ["O", 0.129, 0.5486, 0.5294], ["O", 0.4063, 0.8641, 0.3117], ["O", 0.6104, 0.8877, 0.7465], ["O", 0.0646, 0.4164, 0.0079], ["O", 0.4742, 0.1073, 0.3093], ["O", 0.8085, 0.8596, 0.8424], ["O", 0.6197, 0.0833, 0.5336], ["Zr", 0.4424, 0.4123, 0.5968], ["Zr", 0.2044, 0.4081, 0.4202], ["O", 0.8298, 0.9689, 0.6292], ["O", 0.7847, 0.1784, 0.3672], ["O", 0.1745, 0.9317, 0.2904], ["O", 0.8962, 0.8581, 0.1905], ["Zr", 0.4025, 0.2553, 0.8723], ["O", 0.5977, 0.6503, 0.318], ["Zr", 0.7226, 0.7736, 0.227], ["Zr", 0.3544, 0.5874, 0.8784], ["Zr", 0.4656, 0.9816, 0.4524], ["Si", 0.8568, 0.3908, 0.6488], ["O", 0.5709, 0.8469, 0.1267], ["O", 0.2646, 0.7734, 0.4926], ["O", 0.4733, 0.2311, 0.6839], ["O", 0.3274, 0.2868, 0.4998], ["Zr", 0.3849, 0.4804, 0.1477], ["O", 0.6754, 0.9149, 0.345], ["O", 0.2531, 0.6347, 0.0437], ["Zr", 0.0601, 0.5943, 0.0827], ["Zr", 0.6407, 0.4671, 0.8929], ["O", 0.2882, 0.1054, 0.8077]]}, "structure_after_r2scan": {"lattice_angstrom": [[11.1, 0.029, 0.039], [0.029, 10.516, -0.261], [0.039, -0.261, 10.776]], "sites_fractional": [["O", 0.3393, 0.9293, 0.0584], ["O", 0.1791, 0.5738, 0.8022], ["O", 0.0278, 0.4269, 0.3307], ["Si", 0.8206, 0.4295, 0.1598], ["Zr", 0.9378, 0.2861, 0.4181], ["O", 0.8996, 0.5581, 0.1659], ["Zr", 0.1406, 0.9145, 0.4689], ["Zr", 0.6519, 0.2124, 0.686], ["O", 0.7266, 0.4009, 0.7246], ["O", 0.5968, 0.333, 0.5146], ["Zr", 0.7518, 0.1656, 0.0052], ["O", 0.7273, 0.4206, 0.0443], ["O", 0.4742, 0.4528, 0.7874], ["Zr", 0.1175, 0.4009, 0.8316], ["O", 0.8635, 0.4673, 0.5264], ["O", 0.8338, 0.6863, 0.3778], ["O", 0.3537, 0.504, 0.4502], ["Zr", 0.9546, 0.0804, 0.7411], ["O", 0.4175, 0.1764, 0.0339], ["O", 0.879, 0.0441, 0.055], ["Zr", 0.5323, 0.7173, 0.6881], ["Zr", 0.007, 0.6238, 0.4003], ["O", 0.9658, 0.9718, 0.391], ["O", 0.0856, 0.0363, 0.6089], ["O", 0.1033, 0.8599, 0.067], ["O", 0.7279, 0.7243, 0.6046], ["O", 0.0327, 0.1789, 0.2839], ["O", 0.5021, 0.3867, 0.2477], ["Zr", 0.2244, 0.1726, 0.6333], ["O", 0.3635, 0.6257, 0.6788], ["Zr", 0.0871, 0.2815, 0.1391], ["O", 0.1098, 0.6861, 0.2652], ["Zr", 0.1854, 0.6902, 0.6505], ["O", 0.3621, 0.6346, 0.2396], ["Si", 0.7525, 0.8507, 0.6934], ["Zr", 0.6207, 0.8217, 0.9394], ["Zr", 0.2068, 0.9674, 0.9201], ["O", 0.4949, 0.5411, 0.0126], ["O", 0.7538, 0.7375, 0.0323], ["Zr", 0.9158, 0.8466, 0.9799], ["O", 0.0723, 0.2187, 0.7788], ["O", 0.3059, 0.4019, 0.9614], ["Zr", 0.5022, 0.0434, 0.1239], ["Zr", 0.4269, 0.6807, 0.4121], ["Zr", 0.0195, 0.9942, 0.2025], ["Zr", 0.277, 0.8052, 0.1812], ["O", 0.6265, 0.0192, 0.9734], ["O", 0.2708, 0.3442, 0.7256], ["O", 0.7554, 0.4184, 0.2992], ["O", 0.7914, 0.1455, 0.8115], ["O", 0.4542, 0.7556, 0.8703], ["O", 0.599, 0.2686, 0.8806], ["O", 0.649, 0.6429, 0.8214], ["O", 0.9832, 0.6764, 0.9398], ["O", 0.8948, 0.2975, 0.1242], ["O", 0.4996, 0.8213, 0.5339], ["Zr", 0.7116, 0.5743, 0.4552], ["Zr", 0.7898, 0.0051, 0.4437], ["O", 0.8668, 0.2444, 0.6058], ["O", 0.9607, 0.4473, 0.7519], ["Zr", 0.6112, 0.2671, 0.3263], ["O", 0.0953, 0.2705, 0.5139], ["O", 0.0227, 0.9675, 0.8625], ["O", 0.5484, 0.5742, 0.5468], ["O", 0.0423, 0.7663, 0.5392], ["O", 0.6474, 0.1777, 0.1568], ["O", 0.1265, 0.116, 0.0626], ["O", 0.2362, 0.3686, 0.2238], ["O", 0.302, 0.0241, 0.5217], ["O", 0.2148, 0.8302, 0.7845], ["O", 0.1259, 0.5388, 0.5232], ["O", 0.4068, 0.8637, 0.3167], ["O", 0.6151, 0.8902, 0.7414], ["O", 0.0746, 0.4299, 0.0163], ["O", 0.4925, 0.1131, 0.3137], ["O", 0.8079, 0.8447, 0.8302], ["O", 0.6315, 0.0707, 0.5437], ["Zr", 0.4355, 0.4085, 0.5962], ["Zr", 0.2065, 0.3935, 0.4167], ["O", 0.835, 0.9535, 0.6236], ["O", 0.7886, 0.1778, 0.3731], ["O", 0.1782, 0.9413, 0.2869], ["O", 0.8963, 0.8449, 0.1797], ["Zr", 0.4047, 0.256, 0.869], ["O", 0.6077, 0.6519, 0.3241], ["Zr", 0.7232, 0.7663, 0.218], ["Zr", 0.3513, 0.5943, 0.88], ["Zr", 0.4696, 0.989, 0.4542], ["Si", 0.8596, 0.396, 0.6606], ["O", 0.5704, 0.8489, 0.1227], ["O", 0.2658, 0.7635, 0.493], ["O", 0.4719, 0.2166, 0.6845], ["O", 0.3254, 0.2769, 0.5015], ["Zr", 0.3825, 0.4657, 0.1437], ["O", 0.6796, 0.9143, 0.3371], ["O", 0.2491, 0.6468, 0.0423], ["Zr", 0.0616, 0.6172, 0.0815], ["Zr", 0.6321, 0.4746, 0.8961], ["O", 0.2869, 0.1039, 0.814]]}, "run_times": ["r²SCAN and HSE06 on the channel's crystal in our DFT code (8 atoms): 15 s on 16 vCPUs (AMD EPYC).", "melt, quench and vibrations of the glass with PET-MAD, 6 runs (99 atoms): 1,009 to 1,249 s each on 4 vCPUs (Intel Xeon).", "r²SCAN relaxation of the glass in our DFT code, 6 runs (99 atoms): 98 to 351 s each on 16 vCPUs (AMD EPYC, Intel Xeon).", "levels of the glass in our DFT code, once with HSE06 and twice with dielectric-dependent PBE0, 6 runs (99 atoms): 183 to 368 s each on 16 vCPUs (AMD EPYC).", "melt and quench of the insulator on the channel with PET-MAD, 10 runs (217 atoms): 1,034 to 1,223 s each on 16 vCPUs (AMD EPYC, Intel Xeon).", "r²SCAN relaxation of the stack in our DFT code, 10 runs (217 atoms): 123 to 203 s each on 16 vCPUs (AMD EPYC)."]}